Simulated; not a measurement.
{"formula": "NH4BPO4F", "space_group": "P2_13", "property": "Seebeck coefficient against doping and temperature", "of": {"carriers": "electrons"}, "method": {"name": "Boltzmann equation at a constant relaxation time, on HSE06's bands with spin–orbit coupling, as our own script fitted them to its levels and r²SCAN's", "program": "The DFT code and BoltzTraP2 26.3.1", "known_error": "In our only tests with gaps over 1 eV in r²SCAN, on three oxides and TiCoSb, whose gaps reach 2.2 eV, it fell short of all 14 measured coefficients, typically by a third."}, "notes": ["BoltzTraP2 interpolated the bands from 21 k-points that symmetry leaves distinct, and misses further points near the edges by about 2 meV.", "Each mass is that of one parabolic band with as many electrons and the same conductivity or Seebeck coefficient.", "While one sign of carrier conducts, the coefficient depends on how the relaxation time changes with energy, and not on its length. The second set of values has scattering in proportion to the density of states, which in doped crystals missed measurements by more, nearly always falling short, and sometimes had the wrong sign.", "The highest power factor is sought among the dopings of 10¹⁷ to 10²¹ per cm³ that give the coefficient the carriers' own sign, and leave the Fermi level within 0.5 eV of the gap.", "Doping only moves the Fermi level in the static crystal's bands, which is crude at 10²¹ per cm³. Phonon drag and polarons are left out, and whether the crystal can be so doped or so heated isn't calculated.", "The remaining notes are on the crystal's structure and ground state.", "The gap in r²SCAN is typically 20 to 30% too narrow, by our tests."], "caution": "Some of these results are doubtful; see the notes after them.", "values": {"net_doping_per_cm3": [1e+18, 1e+19, 1e+20, 1e+21], "seebeck_coefficient_microvolt_per_K": {"300 K": [-420, -227, -74, null], "600 K": [-508, -312, -136, null], "900 K": [-563, -366, -180, null]}, "seebeck_coefficient_with_scattering_by_density_of_states_microvolt_per_K": {"300 K": [-374, -186, -48, null], "600 K": [-461, -266, -98, null], "900 K": [-514, -318, -138, null]}, "conductivity_over_relaxation_time_1e18_per_ohm_m_s": {"300 K": [0.05, 0.5, 4.8, null], "600 K": [0.049, 0.49, 4.7, null], "900 K": [0.048, 0.48, 4.7, null]}, "fermi_level_above_the_conduction_band_bottom_eV": {"300 K": [-0.06, 0.01, 0.13, null], "600 K": [-0.18, -0.05, 0.12, null], "900 K": [-0.31, -0.13, 0.09, null]}, "conductivity_mass_in_electron_masses": {"300 K": [0.57, 0.57, 0.59, null], "600 K": [0.58, 0.58, 0.59, null], "900 K": [0.59, 0.59, 0.6, null]}, "seebeck_mass_in_electron_masses": {"300 K": [0.56, 0.56, 0.55, null], "600 K": [0.56, 0.56, 0.57, null], "900 K": [0.57, 0.57, 0.58, null]}, "highest_power_factor_over_relaxation_time_1e10_W_per_m_K2_s": {"300 K": 3.1, "600 K": 8.8, "900 K": 16}, "doping_at_that_power_factor_per_cm3": {"300 K": 3e+19, "600 K": 1e+20, "900 K": 2e+20}, "seebeck_coefficient_at_that_power_factor_microvolt_per_K": {"300 K": -138, "600 K": -121, "900 K": -126}, "gap_of_these_bands_eV": 7.81}, "structure": {"cell": {"a": 7.619}, "sites": [["N", "4a", 0.1187, 0.1187, 0.1187], ["H", "4a", 0.1959, 0.1959, 0.1959], ["H", "12b", -0.0104, 0.151, 0.1424], ["B", "4a", 0.3828, 0.3828, 0.3828], ["P", "4a", 0.8524, 0.8524, 0.8524], ["O", "4a", 0.7391, 0.7391, 0.7391], ["O", "12b", 0.0475, 0.7949, 0.8643], ["F", "4a", 0.4888, 0.4888, 0.4888]], "relaxed_in": "r²SCAN", "starting_structure": "a measured one from the Crystallography Open Database"}, "ground_state": {"method": "r²SCAN", "program": "dft", "energy_above_hull_meV_per_atom": 0, "magnetic_order": "none"}, "notes_on_the_results": {"notes": ["The bands are r²SCAN's, corrected by a fit to HSE06's own levels at 24 k-points. Near the edges the fit misses a point that is left out of it by about 1 meV, on average.", "The bands have a gap of 7.81 eV, against a gap of 6.61 eV in r²SCAN with spin–orbit coupling.", "Within 0.3 eV of their bottom, the conduction bands have minima at Γ (one valley).", "A null Seebeck coefficient at one doping is where the Fermi level would lie over 0.5 eV beyond the gap, which wasn't calculated."]}, "run_times": {"this_property": ["r²SCAN+SOC single point with band energies, 3 runs (48 atoms, 3×3×3 k-mesh): from 13 s (bands at 4 k-points) to 52 s (bands at 38 k-points) on 16 vCPUs (AMD EPYC), summing to 88 s.", "Gaussian-process model of a hybrid's correction to the bands, 3 runs: 1 s each on 4 vCPUs (Intel Xeon), summing to 3 s.", "HSE06+SOC single point with band energies, 4 runs (48 atoms, 3×3×3 k-mesh, light settings): from 2.5 min (bands at 2 k-points) to 5.1 min (bands at 6 k-points) on 16 vCPUs (AMD EPYC), summing to 17 min.", "BoltzTraP2, band interpolation and Boltzmann transport (48 atoms, 28 bands, 21 irreducible k-points): 5 s on 4 vCPUs (Intel Xeon).", "BoltzTraP2, band interpolation and search for valleys (48 atoms, 28 bands, 21 irreducible k-points): 2 s on 4 vCPUs (Intel Xeon).", "Together these used 4.9 vCPU-hours."]}}